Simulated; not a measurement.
{"formula": "NaTl2UCl6", "space_group": "C2/m", "property": "refractive index and optical absorption", "method": {"name": "r²SCAN+U by independent particles, moved to HSE06's gap, without excitons, local fields, phonons or spin–orbit coupling", "program": "dft", "known_error": "We have no test on magnets, and in our tests on 54 other crystals with direct gaps over 1.2 eV, it missed the refractive index measured below the gap by 3% on average."}, "notes": ["In a magnet one shift for all transitions is crude, and those within an ion's own shell, which colour many such crystals, are missing. With Tl and uranium, spin–orbit coupling could lower the edge by anything from almost nothing to about 1.2 eV, and no value from this spectrum is corrected for that. If p, d or f levels of Tl and uranium form a band edge, spin–orbit coupling mixes them, which can brighten a weak or forbidden transition, though not one that parity forbids, and can shrink the spread between polarisations. r²SCAN+U misplaces the f levels of uranium, so the transitions from or to them are unreliable.", "Spin–orbit coupling, which is left out, splits a partly filled f shell, and may change the gap and this spectrum markedly.", "The onsets share the error of HSE06's gap. We have no test on such magnets, and in our tests on four magnetic dioxides of actinides HSE06 missed the measured gap by 0.3 eV on average.", "Coordinates of k are in the reciprocal axes of the conventional cell.", "The remaining notes are on the crystal's structure and ground state.", "The ground state's moments on uranium are the spins alone, without the orbital moments that spin–orbit coupling brings. The real moments on uranium, and their order, may be quite different, or they may vanish.", "In our tests on UO₂, CeO₂ and CeF₃, the gap in r²SCAN+U was about 1 to 3 eV too narrow (against the measured gaps in Chen and Kaltsoyannis, J. Phys. Chem. C 126, 11426, 2022; Lukens et al., Chemical Science, 2023; and Itoh et al., Journal of Luminescence, 2009).", "With spin–orbit coupling a gap in r²SCAN+U is usually too narrow, so it needn't be nearer the real one than the gap without.", "r²SCAN+U can choose the wrong magnetic order, or give one to a crystal that really has none."], "caution": "The crystal's structure or ground state is in some doubt; see the notes after the results.", "values": {"refractive_index_at_long_wavelengths": 1.85, "electronic_permittivity": 3.42, "refractive_index_at_589_nm": 1.91, "refractive_index_at_589_nm_by_polarisation": {"nearly perpendicular to the bc plane": 1.9, "along b": 1.9, "at 10° from c": 1.93}, "birefringence_at_long_wavelengths": 0.025, "birefringence_at_589_nm": 0.031, "abbe_number": null, "onset_of_direct_absorption_at_1_per_μm_eV": 2.65, "onset_above_band_gap_eV": 0.57, "onset_of_direct_absorption_at_10_per_μm_eV": 5.67, "direct_absorption_at_589_nm_per_μm": 0, "efficiency_of_an_ideal_solar_cell_0.5_μm_thick_by_direct_absorption_percent": 8.2}, "structure": {"cell": {"a": 13.043, "b": 7.536, "c": 7.696, "beta": 125.76}, "sites": [["Na", "2a", 0, 0, 0], ["Tl", "4i", 0.2543, 0, 0.7796], ["U", "2d", 0, 0.5, 0.5], ["Cl", "4i", 0.2509, 0, 0.3558], ["Cl", "8j", 0.0606, 0.2483, 0.808]], "relaxed_in": "r²SCAN+U (U = 1 eV on uranium)", "starting_structure": "a calculated one from the Alexandria database"}, "ground_state": {"method": "r²SCAN+U", "program": "dft", "energy_above_hull_meV_per_atom": 38, "magnetic_order": "ferromagnetic", "kind_of_order_is_decided_in_this_method": false}, "notes_on_the_results": {"notes": ["Every transition is moved up by 0.57 eV, which makes the least direct gap 2.12 eV, as in HSE06. The band gap in HSE06 is 2.08 eV, and without phonons nothing is absorbed between the two.", "The transition across r²SCAN+U's least direct gap, at the zone-boundary point k = (1, 0, 0), is weak: its Kane energy 2|p|²/m is 0.03 eV, as a mean over polarisations. That is summed over the 3 transitions within about 0.03 eV of the lowest. The first transition at that point whose mean Kane energy is 1 eV or more lies 3.00 eV higher.", "Direct absorption that is under 1 per μm, but can still matter in a thick piece, begins at the least direct gap of 2.12 eV.", "Some polarisation reaches 1 per μm at 2.60 eV, and at 2.77 eV all of them do, a spread of 0.17 eV. The first polarisation lies at 13° from c and the last along b, 90° apart.", "Up to 9 eV, the mean ε₂, smoothed by 0.1 eV, has peaks of 0.79 at 3.5 eV and 6.5 at 7.3 eV.", "The mean index rises by 0.0734 from 656 to 486 nm, for an Abbe number of 12.5, which doesn't count, since the crystal absorbs at or near those wavelengths.", "Sunlight (AM1.5G) offers 12.9 mA/cm² above the band gap of 2.08 eV, of which a film 500 nm thick on a mirror, with no reflection at its front, absorbs 5.1. With only the radiative loss of a perfect absorber with that gap, a film's efficiency would be 8.2%.", "The remaining notes are on the crystal's structure and ground state.", "The magnetic order is undecided, since the lowest states are too close to rank with confidence. The spins lie 7.5 Å or more apart and hardly couple, so they would be paramagnetic at all but the lowest temperatures."]}, "run_times": {"this_property": ["HSE06 single point with band energies, 2 runs (10 atoms, 3×3×3 k-mesh, bands at 7 k-points, spin-polarised): 5.3 to 5.8 min each on 16 vCPUs (Intel Xeon).", "PBEsol+U single point, 3 runs (10 atoms, 2×2×2 k-mesh, spin-polarised): 10 to 63 s each on 4 vCPUs (Intel Xeon), summing to 1.8 min.", "PBEsol+U search for the lowest filling of the orbitals (10 atoms, 2×2×2 k-mesh, spin-polarised, light settings): 62 s on 4 vCPUs (Intel Xeon).", "r²SCAN+U single point with independent-particle optics, 2 runs (10 atoms, 128 k-points, spin-polarised): 62 s (1 k-point for the optics, 32 empty bands) and 8.8 min (66 empty bands, k·p interpolation between the k-points) on 16 vCPUs (Intel Xeon).", "Together these used 5.8 vCPU-hours."]}}